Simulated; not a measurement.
{"formula": "BaCuBi", "space_group": "P-6m2", "property": "relaxed structure and formation energy", "method": {"name": "r²SCAN+rVV10", "program": "dft"}, "notes": ["A learned potential took the relaxation's first steps, and DFT finished it. No distortion of lower symmetry was looked for, except any that an order of spins or orbitals brings, so the crystal may be unstable against one.", "The hull is built from a list of measured and predicted phases of these elements, in the same method. Most of those were relaxed by a learned potential and then loosely by DFT, which in a few left the potential's cell as it was.", "In our tests the cohesive energies of 22 transition metals missed by 0.4 eV per atom on average, and a compound carries its elements' errors in proportion.", "Without spin–orbit coupling, which lowers free atoms of Tl, Pb, Bi and Po, the cohesive energy is too high.", "The formation energy is relative to bcc Ba, fcc Cu and rhombohedral Bi."], "caution": "Some of these results are doubtful; see the notes after them.", "values": {"formation_energy_eV_per_atom": -0.66, "energy_above_hull_meV_per_atom": 77, "cohesive_energy_eV_per_atom": 3.63, "band_gap_eV": 0.0, "states_at_fermi_level_per_eV_per_atom": null, "unenhanced_sommerfeld_coefficient_mJ_per_K2_per_mol_of_atoms": null, "density_g_per_cm3": 7.48, "volume_Å3_per_atom": 30.31, "magnetic_order": "none", "formation_energy_with_spin_orbit_eV_per_atom": -0.639, "band_gap_with_spin_orbit_eV": 0.0, "states_at_fermi_level_with_spin_orbit_per_eV_per_atom": null, "dimensions_of_bonding": 3, "is_polar": false, "nearest_neighbours_Å": {"Cu–Bi": 2.69, "Ba–Cu": 3.62}, "neighbours": {"Ba": "6 Cu at 3.62 Å and 6 Bi at 3.62 Å", "Cu": "3 Bi at 2.69 Å and 6 Ba at 3.62 Å", "Bi": "3 Cu at 2.69 Å and 6 Ba at 3.62 Å"}, "lowest_mixture_of_other_formulas": [{"formula": "Ba11Bi10", "space_group": "Immm", "share_of_atoms": 0.538, "formation_energy_eV_per_atom": -1.142, "structure_is_by_analogy": true}, {"formula": "Cu", "share_of_atoms": 0.333}, {"formula": "Ba2Bi3", "space_group": "Immm", "share_of_atoms": 0.128, "formation_energy_eV_per_atom": -0.952, "structure_is_from": "the Materials Project"}], "energy_above_that_mixture_meV_per_atom": 77}, "measured": ["Measured on BaCuBi (P63/mmc): volume 30.43 Å³/atom (diffraction)."], "structure": {"cell": {"a": 4.655, "c": 4.846}, "sites": [["Ba", "1a", 0, 0, 0], ["Cu", "1d", "1/3", "2/3", 0.5], ["Bi", "1f", "2/3", "1/3", 0.5]], "relaxed_in": "r²SCAN+rVV10", "before_relaxation": {"source": "a calculated one from the Alexandria database", "space_group": "P-6m2", "cell": {"a": 4.731, "c": 4.916}, "sites": [["Ba", "1a", 0, 0, 0], ["Cu", "1d", "1/3", "2/3", 0.5], ["Bi", "1f", "2/3", "1/3", 0.5]]}}, "notes_on_the_results": {"notes": ["The values with spin–orbit coupling rest on a further run, with no atom moved. All the others leave it out. In our tests on four compounds of Pb, formation energies lay 0.12 eV per atom below measured enthalpies on average without the coupling, and 0.03 below with it. The states vary steeply with energy near the Fermi level, so their average can be far from the density at that level itself.", "Another structure of this formula, a measured one (COD 1527798) in space group P6_3/mmc, lies 15 meV per atom below the crystal. That structure has a formation energy of −0.675 eV per atom and 30.4 Å³ per atom, and is listed with 6 atoms in its primitive cell. On its own mesh of k-points, that structure's gap is zero in r²SCAN+rVV10.", "No lower state came from starting with parallel spins.", "It has no gap, as the valence and conduction bands overlap, by at least 0.17 eV.", "With spin–orbit coupling it has no gap, as the valence and conduction bands overlap by at least 0.57 eV. Without it there is none, as they overlap by at least 0.17 eV. The two overlaps come from different k-points, so a change in them needn't all be the coupling's.", "Its bands, in r²SCAN+rVV10, touch or overlap only slightly, and that functional can close a real gap.", "No value is given for the states at the Fermi level or the Sommerfeld coefficient, since the states vary too steeply with energy there for an average to describe them."], "on_the_method": {"known_error": "On compounds with a large volume per atom in our tests, it missed measured formation enthalpies by 0.06 eV per atom and volumes by 1.7% on average. Its competing phases and elements may have used any of our builds. Put on one zero, their energies agreed within 0.13 meV per atom in nine of ten, but about one magnetic run in fifty ended in another state."}}, "run_times": {"relaxation_and_ground_state": ["The learned potential PET-MAD, first guess at the structure, which DFT may not use (3 atoms): 10 s on 4 vCPUs (AMD EPYC).", "r²SCAN+rVV10 single point, 4 runs (3 atoms): from 7 s (8×8×8 k-mesh, light settings) to 11 s (5×5×5 k-mesh, spin-polarised) on 4 vCPUs (Intel Xeon), summing to 37 s.", "r²SCAN+rVV10 relaxation (3 atoms, 8×8×8 k-mesh, 5 steps): 12 s on 4 vCPUs (AMD EPYC).", "r²SCAN+rVV10 relaxation (3 atoms, 14×14×14 k-mesh, 4 steps): 14 s on 16 vCPUs (Intel Xeon).", "r²SCAN+rVV10 single point with band energies, 2 runs (3 atoms, 648 k-points): 9 s (bands at 12 k-points) and 13 s (bands at 200 k-points) on 4 vCPUs (Intel Xeon).", "r²SCAN+rVV10 single point with band energies (3 atoms, 648 k-points, bands at 590 k-points): 9 s on 16 vCPUs (AMD EPYC).", "r²SCAN+rVV10 single point with density of states (3 atoms, 1,764 k-points): 23 s on 4 vCPUs (Intel Xeon).", "r²SCAN+rVV10+SOC single point with density of states (3 atoms, 1,764 k-points): 19 s on 16 vCPUs (AMD EPYC).", "r²SCAN+rVV10+SOC single point with band energies (3 atoms, 1,764 k-points, bands at 9 k-points): 10 s on 16 vCPUs (AMD EPYC).", "Together these used 21 vCPU-minutes."]}}